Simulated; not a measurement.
{"formula": "CuFe5O8", "space_group": "F-43m", "property": "magnetic ground state among collinear orders", "method": {"name": "r²SCAN+U (U = 2.5 eV on Fe)", "program": "dft", "known_error": "On oxides and halides with a U in our tests, it told rightly whether a magnet has a net moment or is an antiferromagnet in 158 of 184, missed measured ordered moments by 0.3 μB on average, and gave an order to 10 of 11 that really have none. Its competing phases and elements may have used one too. Put on one zero, their energies agreed within 0.13 meV per atom in nine of ten, but about one magnetic run in fifty ended in another state."}, "notes": ["The moments are spins alone, and a site's is that within a sphere whose radius is about 0.4 of its atom's shortest bond.", "A label such as Fe1 counts that element's sites, in the structure's order.", "r²SCAN binds monovalent Cu in oxides too weakly against divalent Cu and the metal, by about 0.1 eV for each Cu atom in our test against measurement. So it makes Cu₂O unstable against CuO and Cu, though the real one is stable."], "caution": "Some of these results are doubtful; see the notes after them.", "values": {"magnetic_order": "ferrimagnetic", "kind_of_order_is_decided_in_this_method": true, "net_moment_μB_per_formula_unit": 15.0, "magnetisation_T": 1.17, "site_moments_μB": {"Cu": 0.34, "Fe1": -3.78, "Fe2": 3.92, "O1": 0.08, "O2": 0.37}, "list_of_orders": [{"order": "the ground state's order (spins opposed in none of the Fe2–Fe2 pairs at 2.92 Å, none at 3.07 Å and all of the Fe1–Fe2 pairs at 3.52 Å)", "energy_meV_per_magnetic_atom": -97}, {"order": "spins opposed in half of the Fe2–Fe2 pairs at 2.92 Å, none at 3.07 Å and 3/4 of the Fe1–Fe2 pairs at 3.52 Å (no moment on Cu)", "energy_meV_per_magnetic_atom": -82}, {"order": "spins opposed in half of the Fe2–Fe2 pairs at 2.92 Å, half at 3.07 Å and 3/4 of the Fe1–Fe2 pairs at 3.52 Å (0.1 μB on Cu)", "energy_meV_per_magnetic_atom": -71}, {"order": "parallel spins", "energy_meV_per_magnetic_atom": 0}]}, "measured": ["Measured on Cu0.5Fe2.5O4 (alloy, spinel, Fd-3m): saturation moment per atom 0.723 μB (polycrystal, quenched from 1150 °C).", "Measured on Cu0.5Fe2.5O4 (alloy, Fd-3m): saturation moment per atom 0.7143 μB (10 K, saturation magnetization).", "Measured on Cu0.5Fe2.5O4 (alloy, Fd-3m): saturation moment per atom 0.7 μB (saturation magnetization at 10 K)."], "structure": {"cell": {"a": 8.433}, "sites": [["Cu", "4a", 0, 0, 0], ["Fe", "4c", 0.25, 0.25, 0.25], ["Fe", "16e", 0.6276, 0.6276, 0.6276], ["O", "16e", 0.3813, 0.3813, 0.3813], ["O", "16e", 0.8644, 0.8644, 0.8644]], "relaxed_in": "r²SCAN+U (U = 2.5 eV on Fe)", "starting_structure": "a calculated one from the Alexandria database"}, "ground_state": {"method": "r²SCAN+U", "program": "dft", "energy_above_hull_meV_per_atom": 56}, "notes_on_the_results": {"notes": ["By their coarse meshes of k-points, the list's energies can be several meV off.", "Learned potentials relaxed some other structures of this formula and put them higher, and DFT didn't calculate them, so one may still be lower.", "Spins are parallel out to 3.04 Å, and opposed in all of the Fe1–Fe2 pairs at 3.50 Å and in all of the Cu–Fe1 pairs at 3.65 Å.", "This is the lowest state found from 18 collinear starts. The list's distances and energies, per Cu or Fe atom, are from rougher runs with fewer k-points, on the structure relaxed from parallel spins. With the two compared states relaxed and with the full k-points, this state lies 100 meV per Cu or Fe atom below parallel spins. The list leaves out further states, from −69 up.", "The electrons with a U may settle in several states, and this is the lowest that a search found in this cell.", "The crystal has moments on Cu, which has no U, and in our tests on such compounds so narrow a gap in r²SCAN+U was typically a seventh of HSE06's."]}}